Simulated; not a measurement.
{"formula": "Co3Se4", "space_group": "C2/m", "property": "Bader charges", "method": {"name": "r²SCAN, with Bader's analysis of the density", "program": "our DFT code", "known_error": "In our tests on over 100 crystals, our DFT code's and VASP's mean charges of an element differed by 0.01 e in the median, and by about 0.3 e at most, in perchlorates, where our DFT code's match a calculation with all the electrons."}, "notes": ["Sites are numbered by element in the order of the structure's list, and are given only where an element's atoms differ by 0.05 e or more.", "A Bader charge is not an oxidation state: in a salt it's usually smaller, and in an alloy it also counts how the atoms share the space.", "Our own script averages the atoms' charges, and gives any maximum of the density on a bond between two like atoms of a non-metal or metalloid to those atoms.", "Electrons between the atoms, as in an electride, count as an atom's unless the density has a maximum there.", "The remaining notes are on the crystal's structure and ground state.", "A real form can lie above another if it is made at high pressure or temperature. DFT can also misrank two forms, as r²SCAN puts rutile above anatase, and hcp Co above bcc.", "r²SCAN can give a metal moments that are too large, or that the real one lacks, and can choose the wrong order."], "caution": "The crystal's structure or ground state is in some doubt; see the notes after the results.", "values": {"mean_charges_e": {"Co": 0.63, "Se": -0.47}, "charges_of_unlike_sites_e": {"Co1": 0.76, "Co2": 0.56, "Se1": -0.41, "Se2": -0.53}, "mean_basin_volumes_Å3": {"Co": 10.5, "Se": 21.7}}, "structure": {"cell": {"a": 12.323, "b": 3.57, "c": 6.181, "beta": 119.66}, "sites": [["Co", "2a", 0, 0, 0], ["Co", "4i", 0.2544, 0, 0.2438], ["Se", "4i", 0.1337, 0, 0.8035], ["Se", "4i", 0.3633, 0, 0.6968]], "relaxed_in": "r²SCAN", "starting_structure": "a measured one from the Crystallography Open Database"}, "ground_state": {"method": "r²SCAN", "program": "our DFT code", "energy_above_hull_meV_per_atom": 36, "magnetic_order": "antiferromagnetic"}, "notes_on_the_results": {"notes": ["The remaining notes are on the crystal's structure and ground state.", "The crystal lies 36 meV per atom above another structure of this formula, one from the Materials Project in space group Fd-3m.", "The ground state's bands, in r²SCAN, touch or overlap only slightly, and that functional can close a real gap."]}, "run_times": {"this_property": ["Our DFT code, r²SCAN single point with Bader charges (14 atoms, 384 k-points, spin-polarised): 2.9 min on 16 vCPUs (AMD EPYC)."]}}